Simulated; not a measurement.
{"formula": "Au2ZnSb", "space_group": "C2/m", "property": "electric field gradients and quadrupole couplings", "method": {"name": "r²SCAN", "program": "dft", "known_error": "These runs use's own PAW data, which differ from the ground state's."}, "notes": ["The gradients are for atoms at rest. Vzz is the tensor's principal value of largest size. A coupling is the size of eQVzz/h, for the isotope's tabulated quadrupole moment Q (Stone, IAEA, INDC(NDS)-0833, 2021).", "Spin–orbit coupling is left out, which can move the gradients at and beside Au and Sb. In our tests it moved some heavy elements' by next to nothing, and Bi's in Bi₂Se₃ by over half."], "caution": "Some of these results are doubtful; see the notes after them.", "structure": {"cell": {"a": 8.011, "b": 3.326, "c": 6.067, "beta": 102.37}, "sites": [["Au", "4i", 0.2611, 0, 0.7935], ["Zn", "2a", 0, 0, 0], ["Sb", "2d", 0, 0.5, 0.5]], "relaxed_in": "r²SCAN", "starting_structure": "a calculated one from the Alexandria database"}, "values": {"sites": {"Au": {"Vzz_1e21_V_per_m2": 6.54, "asymmetry": 0.9, "Vzz_axis": "along b", "isotope": "197Au", "quadrupole_coupling_size_MHz": 86.5, "highest_NQR_line_MHz": 48.7}, "Zn": {"Vzz_1e21_V_per_m2": -6.47, "asymmetry": 0.46, "isotope": "67Zn", "quadrupole_coupling_size_MHz": 19.1, "highest_NQR_line_MHz": 5.51}, "Sb": {"Vzz_1e21_V_per_m2": -9.67, "asymmetry": 0.48, "isotope": "121Sb", "quadrupole_coupling_size_MHz": 127, "highest_NQR_line_MHz": 36.6}}}, "ground_state": {"method": "r²SCAN", "program": "dft", "energy_above_hull_meV_per_atom": 109, "magnetic_order": "none"}, "notes_on_the_results": {"notes": ["By Löwdin's projections in the DFT code, Au's d orbitals hold 9.73 electrons, and dxy + dx²−y² − (dxz + dyz)/2 − dz² is −0.02, with z along the axis of Vzz. These counts move charge from anions to cations, so they compare only between sites with like neighbours, and to about 0.03 electron. A positive imbalance makes Vzz more positive, but uneven p orbitals, which aren't counted, often outweigh it.", "The gradient at Au is less sure than the known error says. Those of linear gold(I) were 11 to 38% too small, and those of square-planar gold(III) up to 1.9 mm/s off, most of all where the measured one is near zero.", "At Zn and Sb, a coarser mesh of k-points may change the gradient by up to a quarter, or by 0.04 × 10²¹ V/m² where it is small.", "Where the asymmetry is near 1, Vzz's sign and axis say little."]}, "run_times": {"this_property": ["r²SCAN single point with electric field gradients (4 atoms, 13,824 k-points): 73 s on 16 vCPUs (Intel Xeon).", "r²SCAN single point with electric field gradients on a coarser k-mesh as a check (4 atoms, 5,408 k-points): 4.8 min on 4 vCPUs (Intel Xeon).", "r²SCAN single point (4 atoms, 2,904 k-points): 17 s on 16 vCPUs (AMD EPYC).", "Together these used 43 vCPU-minutes."]}}